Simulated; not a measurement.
{"film": "amorphous In–Ga–Zn oxide (In:Ga:Zn = 1:3:6)", "defect": "one added H", "method": "Plane-wave PAW DFT in VASP 6.6.1, with the potentials In_d, Ga_d_GW, Zn, O and H, at 450 eV, in a periodic amorphous cell of about 72 metal atoms, made self-consistent at the one k-point (¼, ¼, ¼). Each run begins with a rough one in PBEsol, which in a charged cell gives a BRMIX warning, as it starts from neutral atoms. Every run is a single point at a structure that r²SCAN relaxed in our DFT code, in a cell that a learned potential had quenched. A defect's structure is a minimum from a search about one site. It needn't be the lowest there, nor its charge the stable one. The cell has one defect for about 100 O, and a uniform background cancels any charge. Its O are matched to the perfect film's by the least movement, which also names any vacant site, and a distance from the defect is from the nearest of that site and its H. r²SCAN and LAK are meta-GGAs, and HSE06 is a screened hybrid. A quadrupole coupling, as NMR sees it, is C_Q = eQV_zz/h, where V_zz is the largest principal value in size of the electric field gradient at the nucleus, with the atoms at rest and no spin. η is that tensor's asymmetry, from 0 to 1, and near 1 the sign of C_Q means little. Q is 2.85783 for ²H, −25.58 for ¹⁷O, 772 for ¹¹⁵In, 107 for ⁷¹Ga and 122 for ⁶⁷Zn, in mb (Pyykkö, Mol. Phys. 116, 1328, 2018), the last good to 8%. The cores are frozen, so their polarisation is left out. The atoms described are any H, any hydroxyl's O, the nearest metal to any H on metal and, where electrons are trapped, the nearby metal or pair of metals whose spheres gain most s electrons in r²SCAN. Beside an H, those must also match the metals that hold the electrons in our DFT code. If that leaves no O or no metal, the most changed one is added, which is that within 4 Å whose 1s level the defect moves most, up or down. In, Ga and Zn count as bonded to O within 2.65, 2.35 and 2.5 Å, and to H within 2.45, 2.2 and 2.25, and H to O within 1.3.", "film's_making": "The film is modelled by 8 cubic, periodic and stoichiometric cells of 154 atoms, with no surface and no hydrogen of their own. A learned potential cooled each from a melt, at 10 K/ps from 1,900 to 700 K, at no pressure. r²SCAN relaxed the cells to zero pressure, though a cube keeps a shear stress of about 1 GPa, and aged them: it put a vacancy (neutral, and +2) or a proton at each O, or a hydride beside each metal atom, relaxed, undid that and relaxed again, and kept any form that was over 0.04 eV lower with no O–O or metal–metal bond. A wider search can still find lower ones. A sputtered or ALD film isn't made so, and its structure may differ.", "known_errors": "Against PySCF's r²SCAN with all electrons in 11 small molecules, the gradients at In, Ga and Zn were on average 10 to 12% too small with the usual potentials, and 2 to 4% with semicore ones, which free the next s and p shells. With either they were about 4% too small at O, and 3% too large at H. In four cells of amorphous InGaZnO₄, semicore potentials raised In's by 10%, Ga's by 9% and Zn's by 4%. No value here is corrected for that. In five defects' cells with the usual potentials, a cutoff of 600 eV or four k-points moved an element's in r²SCAN by under 1% on average. No larger cell was tried, and no second code has repeated a film.", "lab_check": "Against seven measured couplings of Zn, Ga and O in crystalline oxides and hydroxides, r²SCAN's median miss was 20%, which misses our bar of 15%, LAK's 20% and HSE06's 18%. r²SCAN's were 20 to 26% too small at three Ga, 43% at the one Zn, and up to 17% too large at three O. With semicore potentials, which we tried afterwards, its median miss was 18%. We found none at In or H, or in a film.", "series": "Quadrupole couplings: added H atoms in amorphous In–Ga–Zn oxide (In:Ga:Zn = 1:3:6)", "cell": {"name": "cell 2, site 146", "atoms_with_no_defect": "In7 Ga21 Zn42 O84", "side_Å": 12.38, "film's_density_g/cm³": 5.44}, "charge": "−1", "hydrogen_is": "H on metal", "atoms_within_4_Å_of_the_defect_or_described_below,_by_their_numbers_in_this_cell,_xyz_in_Å": "H 154: 0.00 0.00 0.00; Zn 53: -0.06 0.07 -1.63; Zn 64: -0.99 -0.65 1.22; Ga 8: -0.74 2.16 0.51; O 113: 1.03 -0.90 2.00; O 70: 1.65 -1.40 -1.34; O 99: 1.12 2.27 0.61; O 141: -1.21 1.92 -1.29; O 146: -1.58 1.15 1.76; Zn 45: 2.04 -1.77 0.54; O 71: -1.92 -2.03 0.29; O 72: 1.49 1.24 -2.22; O 104: -1.75 -0.56 -2.39; In 1: 2.17 0.99 1.92; Zn 62: 3.09 0.11 -1.28; Ga 22: 1.85 2.71 -1.05; O 149: 3.45 -0.27 0.68; Zn 39: -3.06 1.03 -1.72; O 110: -3.73 0.25 -0.05; O 136: -1.32 -1.15 3.43; Ga 11: 0.45 -1.70 3.56; Zn 63: -1.95 -2.51 -2.38", "about_this_form": ["This form came from a search for H on metal, which usually isn't the lowest at this charge: in r²SCAN a hydroxyl beside a metal–metal bond is often lower."], "nuclei": [{"nucleus": "²H of atom 154", "is": "an H on metal", "neighbours_(and_how_many_O_each_metal_has)": "Zn at 1.63 Å (4 O), Zn at 1.71 Å (4 O); nearest O at 2.42 and 2.54 Å", "C_Q_MHz": {"r²SCAN": 0.071, "LAK": 0.072, "HSE06": 0.073}, "η": {"r²SCAN": 0.13, "LAK": 0.14, "HSE06": 0.14}}, {"nucleus": "¹⁷O of atom 70", "is": "the most changed O within 4 Å", "neighbours_(and_how_many_O_each_metal_has)": "Zn at 1.96 Å (4 O), In at 2.05 Å (5 O), Zn at 2.09 Å (5 O), Zn at 2.27 Å (4 O)", "from_the_defect_Å": 2.55, "in_the_perfect_film": "Zn at 1.99 Å (4 O), Zn at 2.08 Å (4 O), In at 2.11 Å (5 O), Zn at 2.22 Å (5 O)", "moved_from_there_Å": 0.24, "in_the_perfect_film_in_r²SCAN": {"C_Q_MHz": 3.3, "η": 0.65}, "C_Q_MHz": {"r²SCAN": -3.5, "LAK": -3.26, "HSE06": -3.74}, "η": {"r²SCAN": 0.52, "LAK": 0.54, "HSE06": 0.5}}, {"nucleus": "⁶⁷Zn of atom 53", "is": "the nearest metal to an H on metal", "neighbours": "O at 1.96, 2.03, 2.21 and 2.27 Å; H at 1.63 Å; nearest metal Ga at 3.06 Å", "from_the_defect_Å": 1.63, "in_the_perfect_film": "O at 1.94, 1.99, 2.08 and 2.09 Å; nearest metal Zn at 3.17 Å", "moved_from_there_Å": 0.23, "in_the_perfect_film_in_r²SCAN": {"C_Q_MHz": 37.5, "η": 0.53}, "C_Q_MHz": {"r²SCAN": 15.0, "LAK": 15.6, "HSE06": 15.8}, "η": {"r²SCAN": 0.77, "LAK": 0.74, "HSE06": 0.75}}], "other_atoms_within_4_Å": {"columns": "the atom (and its neighbours), its distance from the defect in Å, C_Q in MHz in the perfect film in r²SCAN, the same here in r²SCAN, LAK and HSE06, and η here in r²SCAN", "rows": ["Zn 64 (4 O and 1 H, was 4 O) 1.71 -31.0 -19.4 -19.5 -19.9 0.64", "Ga 8 (4 O) 2.34 -13.3 -14.0 -14.1 -14.7 0.77", "O 113 (InGaZn2) 2.42 -2.24 -2.60 -2.41 -2.78 0.71", "O 99 (InGa2) 2.60 4.99 5.36 5.02 5.56 0.31", "O 141 (GaZn3) 2.61 -2.08 2.93 2.88 2.99 0.72", "O 146 (GaZn3, was GaZn2) 2.63 4.95 4.34 4.04 4.51 0.84", "Zn 45 (4 O) 2.76 18.1 24.3 24.6 24.6 0.18", "O 71 (InZn2) 2.82 3.59 3.99 3.78 4.13 0.13", "O 72 (Ga2Zn2) 2.94 2.85 2.95 2.85 3.04 0.58", "O 104 (GaZn3) 3.01 2.20 2.45 2.35 2.51 0.47", "In 1 (5 O) 3.06 178 -144 -142 -152 0.69", "Zn 62 (5 O) 3.34 -14.8 -12.9 -13.1 -13.4 0.80", "Ga 22 (4 O) 3.45 -21.6 -19.8 -19.9 -20.8 0.33", "O 149 (InGaZn2) 3.53 2.68 2.78 2.59 2.91 0.91", "Zn 39 (5 O) 3.66 3.7 -7.4 -7.6 -7.6 0.36", "O 110 (InGaZn) 3.74 5.24 5.25 5.03 5.39 0.38", "O 136 (GaZn3) 3.85 2.27 2.69 2.49 2.81 0.07", "Ga 11 (4 O) 3.97 -19.3 -17.6 -17.7 -18.6 0.73", "Zn 63 (4 O) 3.97 -24.9 -26.1 -26.5 -27.4 0.64"]}, "run_times": ["r²SCAN ground state, with core levels and field gradients, in VASP, 2 runs (154 to 155 atoms): 320 to 357 s each on 16 vCPUs (AMD EPYC, Intel Xeon).", "LAK ground state, with core levels and field gradients, in VASP (155 atoms): 632 s on 16 vCPUs (AMD EPYC).", "HSE06 ground state, with core levels and field gradients, in VASP (155 atoms): 1,814 s on 16 vCPUs (AMD EPYC)."]}